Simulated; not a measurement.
{"series": "dissociative adsorption, as the site changes (reaction: SiH₃Cl(g) → SiH₃* + Cl*; crystal: 4H-SiC; face: (000-1) with bilayer steps; cover of the other sites: H)", "what_changes": "the site", "about": "These values are gathered from the members' own records, and the series may have further members that aren't given here. A pair of members is compared in the methods that have both. The methods disagree on it if two put it in opposite orders, each by more than any stated margin, and it's otherwise too close to tell if one is within that margin. Signs are counted likewise. A percentage is null where the mean size is within the margin. Agreement between methods doesn't show that they're right.", "quantities": [{"quantity": "the adsorption energy, in eV", "methods_and_checks": ["Plane-wave PAW DFT on slabs in the DFT code, with no zero-point terms. A learned potential proposed the structures, r²SCAN+rVV10 converged them, and any other method is a single point on those. This sort of step missed our check against measurements. Against 3 measured activation energies of hydrides' and HCl's sticking on Si(001) and Ge(001), with zero-point terms added and the lowest of our mechanisms for each, r²SCAN+rVV10 was off by 0.33 eV on average (98% of their mean size), and too low in each. On the same structures the error was 0.26 eV (77%) in HSE06-D3(BJ), 0.21 eV (62%) in rev-vdW-DF2, 0.19 eV (57%) in RPBE. An apparent activation energy of sticking is only a rough measure of the saddle's energy from the gas. RPBE has no dispersion term, so can put a state that dispersion binds, as it does a large adsorbed molecule, far too high. The methods' agreement is therefore also counted without it."], "members": [{"member": "at an atom of a step's edge and a top atom bonded to it (bare Si and bare C)", "r²SCAN+rVV10": -0.39, "HSE06-D3(BJ)": -0.53, "rev-vdW-DF2": -0.36, "RPBE": 0.22, "ωB97M-V": -0.43}, {"member": "at an atom of a step's edge and the lower terrace's nearest (bare Si and bare C)", "note": "Its own record lists a doubt. Its reaction energy is for the product in which SiH₃ goes to the C atom and Cl to the Si atom, and its other values are for a path on which SiH₃ goes to the Si atom and Cl to the C atom.", "r²SCAN+rVV10": -0.32, "HSE06-D3(BJ)": -0.58, "rev-vdW-DF2": -0.45, "RPBE": 0.25}], "agreement": {"margin": 0.03, "all methods but RPBE": {"on_each_member's_sign": {"agree": 2, "disagree": 0}, "on_each_pair's_order": {"agree": 0, "disagree": 1}}, "all methods": {"on_each_member's_sign": {"agree": 0, "disagree": 2}, "on_each_pair's_order": {"agree": 0, "disagree": 1}}, "HSE06-D3(BJ) against r²SCAN+rVV10": {"on_each_member's_sign": {"agree": 2, "disagree": 0}, "on_each_pair's_order": {"agree": 0, "disagree": 1}, "mean_difference": -0.2, "mean_absolute_difference_as_percent_of_the_mean_size": 56.3, "mean_absolute_difference_in_changes_between_members_as_percent_of_their_mean_size": 171.4}, "rev-vdW-DF2 against r²SCAN+rVV10": {"on_each_member's_sign": {"agree": 2, "disagree": 0}, "on_each_pair's_order": {"agree": 0, "disagree": 1}, "mean_difference": -0.05, "mean_absolute_difference_as_percent_of_the_mean_size": 22.5, "mean_absolute_difference_in_changes_between_members_as_percent_of_their_mean_size": 228.6}, "RPBE against r²SCAN+rVV10": {"on_each_member's_sign": {"agree": 0, "disagree": 2}, "on_each_pair's_order": {"agree": 0, "disagree": 0, "too_close_to_tell": 1}, "mean_difference": 0.59, "mean_absolute_difference_as_percent_of_the_mean_size": 166.2, "mean_absolute_difference_in_changes_between_members_as_percent_of_their_mean_size": 57.1}}}, {"quantity": "the reaction energy, in eV", "methods_and_checks": ["Plane-wave PAW DFT on slabs in the DFT code, with no zero-point terms. A learned potential proposed the structures, r²SCAN+rVV10 converged them, and any other method is a single point on those. This sort of step missed our check against measurements. Against 3 measured activation energies of hydrides' and HCl's sticking on Si(001) and Ge(001), with zero-point terms added and the lowest of our mechanisms for each, r²SCAN+rVV10 was off by 0.33 eV on average (98% of their mean size), and too low in each. On the same structures the error was 0.26 eV (77%) in HSE06-D3(BJ), 0.21 eV (62%) in rev-vdW-DF2, 0.19 eV (57%) in RPBE. An apparent activation energy of sticking is only a rough measure of the saddle's energy from the gas. RPBE has no dispersion term, so can put a state that dispersion binds, as it does a large adsorbed molecule, far too high. The methods' agreement is therefore also counted without it."], "members": [{"member": "at an atom of a step's edge and a top atom bonded to it (bare Si and bare C)", "r²SCAN+rVV10": -3.33, "HSE06-D3(BJ)": -3.57, "rev-vdW-DF2": -3.15, "RPBE": -2.23, "ωB97M-V": -3.52}, {"member": "at an atom of a step's edge and the lower terrace's nearest (bare Si and bare C)", "note": "Its own record lists a doubt. Its reaction energy is for the product in which SiH₃ goes to the C atom and Cl to the Si atom, and its other values are for a path on which SiH₃ goes to the Si atom and Cl to the C atom.", "r²SCAN+rVV10": -2.41, "HSE06-D3(BJ)": -2.94, "rev-vdW-DF2": -2.37, "RPBE": -1.21}, {"member": "at two neighbouring atoms of a step's edge (bare Si and bare Si)", "note": "Its own record lists a doubt. The program warned of one of its states in RPBE.", "r²SCAN+rVV10": -3.11, "HSE06-D3(BJ)": -3.5, "rev-vdW-DF2": -3.1, "RPBE": -2.16, "ωB97M-V": -3.61}], "agreement": {"margin": 0.03, "all methods but RPBE": {"on_each_member's_sign": {"agree": 3, "disagree": 0}, "on_each_pair's_order": {"agree": 2, "disagree": 1}}, "all methods": {"on_each_member's_sign": {"agree": 3, "disagree": 0}, "on_each_pair's_order": {"agree": 2, "disagree": 1}}, "HSE06-D3(BJ) against r²SCAN+rVV10": {"on_each_member's_sign": {"agree": 3, "disagree": 0}, "on_each_pair's_order": {"agree": 3, "disagree": 0}, "mean_difference": -0.387, "mean_absolute_difference_as_percent_of_the_mean_size": 13.1, "mean_absolute_difference_in_changes_between_members_as_percent_of_their_mean_size": 31.5}, "rev-vdW-DF2 against r²SCAN+rVV10": {"on_each_member's_sign": {"agree": 3, "disagree": 0}, "on_each_pair's_order": {"agree": 3, "disagree": 0}, "mean_difference": 0.0767, "mean_absolute_difference_as_percent_of_the_mean_size": 2.6, "mean_absolute_difference_in_changes_between_members_as_percent_of_their_mean_size": 18.5}, "ωB97M-V against r²SCAN+rVV10": {"on_each_member's_sign": {"agree": 2, "disagree": 0}, "on_each_pair's_order": {"agree": 0, "disagree": 1}, "mean_difference": -0.345, "mean_absolute_difference_as_percent_of_the_mean_size": 10.7, "mean_absolute_difference_in_changes_between_members_as_percent_of_their_mean_size": 140.9}, "RPBE against r²SCAN+rVV10": {"on_each_member's_sign": {"agree": 3, "disagree": 0}, "on_each_pair's_order": {"agree": 3, "disagree": 0}, "mean_difference": 1.08, "mean_absolute_difference_as_percent_of_the_mean_size": 36.7, "mean_absolute_difference_in_changes_between_members_as_percent_of_their_mean_size": 27.2}}}]}